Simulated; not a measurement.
{"formula": "Nb6Ru2Al", "space_group": "C2/m", "property": "Bader charges", "method": {"name": "r²SCAN, with Bader's analysis of the density", "program": "our DFT code", "known_error": "In our tests on over 100 crystals, our DFT code's and VASP's mean charges of an element differed by 0.01 e in the median, and by about 0.3 e at most, in perchlorates, where our DFT code's match a calculation with all the electrons."}, "notes": ["A Bader charge is not an oxidation state: in a salt it's usually smaller, and in an alloy it also counts how the atoms share the space.", "Our own script averages the atoms' charges, and gives any maximum of the density on a bond between two like atoms of a non-metal or metalloid to those atoms.", "Electrons between the atoms, as in an electride, count as an atom's unless the density has a maximum there."], "values": {"mean_charges_e": {"Nb": 0.37, "Ru": -1.5, "Al": 0.79}, "mean_basin_volumes_Å3": {"Nb": 15.9, "Ru": 20.8, "Al": 11.2}}, "structure": {"cell": {"a": 10.153, "b": 3.214, "c": 9.633, "beta": 109.08}, "sites": [["Nb", "4i", 0.0024, 0, 0.6763], ["Nb", "4i", 0.323, 0, 0.1097], ["Nb", "4i", 0.3301, 0, 0.4408], ["Ru", "4i", 0.3383, 0, 0.7775], ["Al", "2a", 0, 0, 0]], "relaxed_in": "r²SCAN", "starting_structure": "a calculated one from the Alexandria database"}, "ground_state": {"method": "r²SCAN", "program": "our DFT code", "energy_above_hull_meV_per_atom": 42, "magnetic_order": "none"}, "run_times": {"this_property": ["Our DFT code, r²SCAN single point with Bader charges (9 atoms, 675 k-points): 19 s on 16 vCPUs (AMD EPYC)."]}}